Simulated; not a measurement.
{"what": "the C 1s XPS line, atom by atom", "series": ["the C 1s line in this stack, by the atom's bonds and depth, with typical atoms of the commonest and the most unlike bondings", "the C 1s line of C in each bonding at an interface, from that of the 4H-SiC there, by the stack"], "stack": "SiO₂ on the polar faces of 4H-SiC (model 3)", "model": "The clean cell has 280 atoms and is 11.1 × 11.1 Å in the plane. It repeats 15 Å of 4H-SiC and 12 Å of amorphous SiO₂, with no vacuum. In the plane the 4H-SiC has r²SCAN's lattice constant (a = 3.078 Å). The film is one small, fully bonded network of about 2.2 g/cm³, which stands in for the glass. Interface 1 has 11 Si–O bonds to the film, with one C adatom on a hollow between three Si (the H3 site). Interface 2 has six C–Si and three C–O bonds to the film. The cell is one of 48 networks that were annealed by switching bonds under a model of springs, with eight H atoms on chosen sorts of site. The learned potential PET-MAD relaxed the lowest, and r²SCAN chose among eight for a low energy, a clean gap, a small field in the channel and a usual density. The cell was aged until 47 anneals and pushes with PET-MAD proposed nothing that r²SCAN put 0.01 eV lower. r²SCAN then relaxed its atoms and its period. A real interface has many local structures, and this is only one.", "method": "XPS binding energies by ΔSCF in VASP 6.6.1, with plane waves to 420 eV and PAW potentials, in the screened hybrid HSE06, the meta-GGA r²SCAN and the GGA PBEsol, each self-consistent. A binding energy is the total energy with one core electron taken from one atom, less the ground state's, with the atoms held. The valence electrons relax about the hole. The hole is spherical and has no spin, and the other core electrons are frozen, so there are no multiplets, spin–orbit splittings, satellites or widths. The structures were relaxed beforehand in our DFT code's HSE06. The runs have the one k-point (¼, ¼, ¼). The electron leaves the cell, and the hole's periodic images are removed by this study's own solution of Komsa and Pasquarello's model, with the layers' calculated optical permittivities. That leaves a lone hole at its nearest interface, with the thick layer on each side going on for ever, and with any layer of under 8.5 Å between them as it is. No layer has free carriers. The PAW files are C, H, O and Si_GW. VASP's warning from BRMIX comes once, as a charged cell's run starts from neutral atoms' densities, and is harmless there. Where mixing didn't settle, a run went on by direct minimisation, and any error from FEXCP is that first try's.", "known_errors": "Against measurements, this study's HSE06 values (r²SCAN's at metals) were off on average by 0.32 eV (28.4%) in 55 shifts of atoms at interfaces or defects (with the right sign in 50 of the 51 of 0.3 eV or more), 0.33 eV (12.1%) in 16 shifts between layers (with the right sign in 16 of the 16 of 0.3 eV or more) and 0.42 eV (42% of a typical shift of 1 eV) in 38 lines counted from another element's or from a metal's Fermi level. Our marks are 25% with nine right signs in ten for each of the first two groups, and 0.5 eV for the third. By those, the first misses. Without GeO₂'s values, whose miss led us to change Ge's PAW file, the first group was 0.29 eV (26.6%) off, and the first misses. 49 more measured values have no calculated one. A measured peak's assignment to a bonding is itself often inferred, and some were measured on another shell, as Ga's and Ge's 3d. As a test of the frozen core, HSE06's shifts between gas molecules were set against all-electron ΔSCF in PySCF: C 1s was, on average over 6 shifts, 0.09 eV (2%) off, mostly too large. In r²SCAN, a cell of twice the area moved six shifts in three clean stacks by up to 0.04 eV (4% of a shift of 1 eV), and a 4 × 4 mesh of k-points by up to 0.01. A shift between two layers includes this model's interface dipole. Its error can only be judged from the band offsets, which have the functional's own error too. In our DFT code's HSE06 its barrier for holes from 4H-SiC into amorphous SiO₂, at its (0001) face, is 0.30 eV (11%) under the median of 4 laboratories' measurements, which span 1.1 eV.", "conventions": "A shift is positive where the binding energy is higher, and counts from a layer's mean line in the clean stack: C 1s from that of the 4H-SiC. A mean line is that of the layer's regular inner atoms, with their mean initial state and the mean screening of up to three of them. A shift's initial-state part is that of the core's Kohn–Sham level in the ground state, and its final-state part is the rest, which comes from how the hole is screened. Each binding energy is calculated as a difference from the same line in a gas, and put on an absolute scale by the measured C 1s at 290.91 eV in CH₄ (as given in Huang, J. Chem. Theory Comput., 20, 7990, 2024). A shift uses no measured value. The valence edge of 4H-SiC is its bulk's, at the layer's middle in the clean stack, in each functional's own bands, and a crystal's includes spin–orbit coupling. Its distance from this cell's last filled level is our DFT code's, with r²SCAN's for PBEsol. A measurement from the Fermi level is higher by that level's height over the edge. An IAO charge is an atom's charge in our DFT code's intrinsic atomic orbitals, in HSE06, without the hole. Atoms keep their numbers in the clean stack. A depth counts from the plane that divides two layers, which an interface's own atoms can lie on either side of. Interface 1 is the Si face, (0001), of 4H-SiC under SiO₂. Interface 2 is the C face, (000-1), of 4H-SiC under SiO₂.", "mean_lines": [{"line": "C 1s", "layer": "4H-SiC", "inner_atoms": 60, "of_which_a_hole_counts_in_the_mean": 1, "shift_eV": "the zero", "C 1s binding energy from the valence edge of 4H-SiC, eV": {"HSE06": 281.51, "r²SCAN": 281.83, "PBEsol": 282.28}, "standard_deviation_of_their_initial_state_shifts_in_PBEsol_eV": 0.09, "slope_of_the_layer's_initial_state_shifts_along_z_in_PBEsol_eV_per_nm": -0.14, "part of the line that is screening by the other layers, in the continuum model, eV": 0.04}], "atoms_with_a_hole": [{"atom": "C94", "place": "6.4 Å into the 4H-SiC from interface 1", "bonds_angstrom": {"Si110": 1.877, "Si112": 1.878, "Si79": 1.88, "Si107": 1.884}, "iao_charge": -1.06, "C 1s shift, eV": {"HSE06": -0.02, "r²SCAN": -0.02, "PBEsol": -0.02}, "parts_of_PBEsol's_shift_eV": {"initial_state": -0.02, "final_state": 0.0}}, {"atom": "C6", "place": "0.7 Å into the 4H-SiC from interface 2", "bonds_angstrom": {"Si215": 1.86, "Si29": 1.882, "Si24": 1.902, "Si22": 1.902}, "iao_charge": -1.1, "C 1s shift, eV": {"HSE06": 0.31, "r²SCAN": 0.3, "PBEsol": 0.29}, "parts_of_PBEsol's_shift_eV": {"initial_state": 0.1, "final_state": 0.19}}, {"atom": "C3", "place": "0.8 Å into the 4H-SiC from interface 2", "bonds_angstrom": {"H189": 1.099, "Si20": 1.862, "Si18": 1.87, "Si17": 1.872}, "iao_charge": -1.0, "C 1s shift, eV": {"HSE06": 0.27, "r²SCAN": 0.3, "PBEsol": 0.23}, "parts_of_PBEsol's_shift_eV": {"initial_state": -0.18, "final_state": 0.41}}, {"atom": "C2", "place": "0.8 Å into the 4H-SiC from interface 2", "bonds_angstrom": {"O235": 1.478, "Si16": 1.886, "Si17": 1.895, "Si19": 1.91}, "iao_charge": -0.56, "C 1s shift, eV": {"HSE06": 1.68, "r²SCAN": 1.67, "PBEsol": 1.61}, "parts_of_PBEsol's_shift_eV": {"initial_state": 1.37, "final_state": 0.24}}], "agreement_of_the_functionals_on_those_shifts": {"margin": 0.1, "all methods": {"on_each_atom's_sign": {"agree": 3, "disagree": 0, "too_close_to_tell": 1}, "on_each_pair's_order": {"agree": 5, "disagree": 0, "too_close_to_tell": 1}}, "r²SCAN against HSE06": {"on_each_atom's_sign": {"agree": 3, "disagree": 0, "too_close_to_tell": 1}, "on_each_pair's_order": {"agree": 5, "disagree": 0, "too_close_to_tell": 1}, "mean_difference": 0.0025, "mean_absolute_difference_as_percent_of_the_mean_size": 2.2, "mean_absolute_difference_in_changes_between_atoms_as_percent_of_their_mean_size": 2.5}, "PBEsol against HSE06": {"on_each_atom's_sign": {"agree": 3, "disagree": 0, "too_close_to_tell": 1}, "on_each_pair's_order": {"agree": 5, "disagree": 0, "too_close_to_tell": 1}, "mean_difference": -0.0325, "mean_absolute_difference_as_percent_of_the_mean_size": 5.7, "mean_absolute_difference_in_changes_between_atoms_as_percent_of_their_mean_size": 4.5}}, "PBEsol's initial-state shifts of all the C atoms, with no hole": [{"layer": "4H-SiC", "bonded_to": "three Si and one H", "atoms": 7, "mean_eV": -0.15, "range_eV": [-0.41, 0.17]}, {"layer": "4H-SiC", "bonded_to": "three Si and one O", "atoms": 3, "mean_eV": 1.31, "range_eV": [1.21, 1.37]}, {"layer": "4H-SiC", "bonded_to": "four Si", "atoms": 81, "mean_eV": -0.01, "range_eV": [-0.77, 0.37]}], "median minutes for one hole on 32 CPUs, with each functional starting from the last one's orbitals": {"PBEsol": 3.1, "r²SCAN": 3.3, "HSE06": 14.9}, "run_times": ["single points of the ground state in VASP, in PBEsol, then r²SCAN, then HSE06 (280 atoms): 1,972 s on 32 vCPUs (AMD EPYC).", "single points with a core hole in VASP, in PBEsol, then r²SCAN, then HSE06, 4 runs (280 atoms): 1,081 to 2,281 s each on 32 vCPUs (AMD EPYC, Intel Xeon)."]}